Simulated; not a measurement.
{"material": "amorphous Hf₀.₈Al₀.₂O₁.₉ on monolayer WSe₂", "family": "amorphous insulators on monolayer channels", "design": {"channel": "WSe2", "host": "Hf", "guest": "Al", "share": 0.2, "nitrogen": 0}, "what": "one periodic stack of amorphous Hf₀.₈Al₀.₂O₁.₉ and monolayer WSe₂, with two interfaces", "formula": "Al8Hf32W12H8O80Se24", "method": "A stack is periodic, with one perfect trigonal prismatic sheet of 12 formula units between the two faces of a film of the insulator. The film was melted and quenched alone by the learned potential PET-MAD, with every mass set to 25 u, and four hydrogens on each face, which extra anions balance (two H₂O in an oxide). Restraints kept it within 21 Å, the anions apart, and each hydrogen on an anion near its face. That potential, with D3's dispersion, laid the sheet on the film and set the stack's height. Then r²SCAN+rVV10 relaxed its atoms for up to about eight steps at Γ, and r²SCAN at one other k-point lined up the sheet and the film's middle by the potentials at their atoms. The insulator's edges are medians over 6 cells of the glass alone, which PET-MAD quenched and r²SCAN relaxed. They are from PBE0 with 1/ε∞ of exact exchange, in one snapshot of PET-MAD's zero-point and 300 K vibrations. The sheet is cut from the 2H crystal, as r²SCAN+rVV10 relaxes that. Its edges are the free sheet's in HSE06, each moved as spin–orbit coupling moves r²SCAN's. The code is our DFT code, but for the crystal, the spin–orbit shifts and the glass's ε∞, which are VASP's.", "check_against_measurements": {"summary": "This method failed its check, against 20 barriers for holes by photoemission on MoS₂ and WS₂ of one or more layers. A change of insulator was 1.31 eV off (root mean square), where 0.5 was allowed and predicting no change gives 1.28. The values were 1.0 eV off, and the worst, one each of TiO₂ and ZnO, 2.5 eV. Three changes of channel on silica were 0.95 eV off, against 0.57. Six conduction edges by internal photoemission were from 0.4 eV too low to 1.4 eV too high. These figures are from before hydrogen was tethered to the anions in the melt. The channel's gap, which the barrier for electrons subtracts, is unchecked, as are the density, the permittivity and the bonds.", "properties": {}}, "caveats": ["The barriers rest on the dipoles of the film's faces, which the potential and the assumed amount of hydrogen set, and the standard errors leave that out. The potential feels no long-range field, and nothing keeps a film unpolarised. So a stack's barriers are for the film's middle, between faces whose own can differ by 2 eV. An insulator that is grown on a sheet may meet it quite differently, and its screening of the sheet's gap isn't included.", "A stack has a gap if r²SCAN gives it over 0.3 eV at its one k-point. The others are averaged in, and the mean is unsound if they are the majority.", "By our own rule, a cell is partly crystallised if its cations' strongest Bragg peak is over half a perfect crystal's. Glassy ones have 0.15 to 0.4 of it, and some lie between.", "The hybrid's gaps of these glasses can miss those of real films by about 2 eV either way. Silica's is 9.9 eV against a measured 8.9 (Afanas'ev and Stesmans, 2000).", "The quick quench leaves defects in some films, such as molecules of water, or silicon with under four anions."], "this_stack": {"electron_barrier_ev": 1.131, "hole_barrier_ev": 3.496, "r2scan_gap_at_one_k_point_ev": 2.264}, "mean_of_all_stacks": {"electron_barrier_ev": 1.504, "hole_barrier_ev": 3.123, "percent_with_a_gap": 100.0}, "partly_crystallised": false, "strongest_bragg_peak_of_the_cations": 0.209, "closest_pair_across_without_hydrogen": {"atoms": "Se–Al", "angstrom": 2.85}, "hydrogens_on_no_anion": 0, "oxygens_with_two_or_more_hydrogens": 2, "quench_ps": 13.8, "structure_from_learned_potential": {"lattice_angstrom": [[11.424, 0.0, 0.0], [-5.712, 9.894, 0.0], [0.0, 0.0, 24.198]], "sites_fractional": [["W", 0.1944, 0.6696, 0.063], ["Se", 0.8617, 0.3369, 0.9946], ["Se", 0.861, 0.3364, 0.1321], ["W", 0.3633, 0.0035, 0.0623], ["Se", 0.0279, 0.6692, 0.9942], ["Se", 0.0286, 0.6713, 0.1321], ["W", 0.1955, 0.1717, 0.0623], ["Se", 0.8611, 0.8362, 0.9937], ["Se", 0.8605, 0.8365, 0.131], ["W", 0.361, 0.5029, 0.0627], ["Se", 0.028, 0.1706, 0.9938], ["Se", 0.028, 0.1688, 0.1311], ["W", 0.5287, 0.8372, 0.0623], ["Se", 0.1942, 0.5028, 0.9943], ["Se", 0.1948, 0.5033, 0.1318], ["W", 0.5272, 0.3359, 0.063], ["Se", 0.1945, 0.0028, 0.9941], ["Se", 0.1955, 0.0035, 0.1294], ["W", 0.6946, 0.6702, 0.0627], ["Se", 0.3621, 0.3373, 0.9937], ["Se", 0.3611, 0.337, 0.1312], ["W", 0.861, 0.0028, 0.0621], ["Se", 0.5273, 0.6699, 0.9942], ["Se", 0.5281, 0.6706, 0.1313], ["W", 0.6945, 0.1703, 0.0631], ["Se", 0.3611, 0.8357, 0.9938], ["Se", 0.3629, 0.8369, 0.1308], ["W", 0.8622, 0.5035, 0.0634], ["Se", 0.5287, 0.1704, 0.9939], ["Se", 0.5271, 0.169, 0.132], ["W", 0.0264, 0.8351, 0.0626], ["Se", 0.6952, 0.5022, 0.995], ["Se", 0.6943, 0.5036, 0.1316], ["W", 0.0278, 0.3366, 0.0632], ["Se", 0.6948, 0.0045, 0.9939], ["Se", 0.6953, 0.003, 0.1309], ["O", 0.0454, 0.147, 0.7816], ["O", 0.7533, 0.94, 0.753], ["O", 0.8484, 0.4054, 0.7175], ["O", 0.3796, 0.9642, 0.5014], ["O", 0.1982, 0.7787, 0.4413], ["Hf", 0.9428, 0.0481, 0.6219], ["Hf", 0.4305, 0.9171, 0.2856], ["Al", 0.6335, 0.6113, 0.5002], ["O", 0.9178, 0.7675, 0.3407], ["Hf", 0.7503, 0.5182, 0.7183], ["O", 0.6126, 0.9258, 0.4662], ["Hf", 0.6835, 0.7543, 0.808], ["O", 0.4109, 0.7106, 0.4061], ["O", 0.6119, 0.9818, 0.2516], ["O", 0.136, 0.9927, 0.5149], ["Hf", 0.8823, 0.3033, 0.646], ["O", 0.9844, 0.4944, 0.4607], ["O", 0.2616, 0.2301, 0.7012], ["Hf", 0.3573, 0.5224, 0.5523], ["O", 0.5622, 0.6185, 0.674], ["O", 0.8692, 0.8888, 0.5667], ["O", 0.783, 0.4459, 0.3739], ["O", 0.6419, 0.4939, 0.4526], ["Hf", 0.9267, 0.3622, 0.3883], ["O", 0.9495, 0.1806, 0.6836], ["O", 0.6362, 0.6076, 0.8763], ["O", 0.1882, 0.8887, 0.713], ["O", 0.2123, 0.5727, 0.5347], ["Hf", 0.1161, 0.8409, 0.3749], ["O", 0.7377, 0.7632, 0.4587], ["O", 0.4152, 0.0599, 0.6812], ["O", 0.0922, 0.497, 0.3464], ["O", 0.0254, 0.6358, 0.6522], ["O", 0.4938, 0.8729, 0.6988], ["Hf", 0.2201, 0.8959, 0.5561], ["Hf", 0.0466, 0.5502, 0.7354], ["O", 0.118, 0.1714, 0.3329], ["O", 0.089, 0.3531, 0.4355], ["O", 0.4505, 0.528, 0.4808], ["Hf", 0.2601, 0.2016, 0.5374], ["Hf", 0.4192, 0.894, 0.4262], ["Al", 0.0189, 0.7862, 0.6835], ["O", 0.2794, 0.9013, 0.2386], ["Hf", 0.4189, 0.6649, 0.7125], ["O", 0.9907, 0.9528, 0.6919], ["O", 0.055, 0.6981, 0.5438], ["O", 0.3008, 0.1815, 0.2429], ["O", 0.9768, 0.4481, 0.5808], ["O", 0.7716, 0.2483, 0.3281], ["Hf", 0.8767, 0.5648, 0.5899], ["O", 0.4685, 0.311, 0.3568], ["O", 0.9469, 0.7213, 0.4446], ["O", 0.0786, 0.4382, 0.6733], ["O", 0.5731, 0.943, 0.3608], ["O", 0.6819, 0.579, 0.7763], ["O", 0.3624, 0.714, 0.2917], ["O", 0.2424, 0.2306, 0.4538], ["Hf", 0.1187, 0.3076, 0.7365], ["O", 0.6173, 0.6349, 0.3664], ["Al", 0.334, 0.874, 0.6884], ["Hf", 0.434, 0.3794, 0.4306], ["O", 0.7054, 0.8576, 0.8762], ["O", 0.1354, 0.1332, 0.6067], ["O", 0.1699, 0.9861, 0.3211], ["O", 0.3231, 0.9032, 0.3603], ["Hf", 0.3062, 0.2842, 0.307], ["Hf", 0.0359, 0.3768, 0.5107], ["O", 0.3933, 0.3794, 0.5923], ["O", 0.0343, 0.9713, 0.4099], ["Hf", 0.7066, 0.735, 0.6136], ["O", 0.2934, 0.8164, 0.6149], ["Hf", 0.9729, 0.9592, 0.3081], ["Hf", 0.2925, 0.5697, 0.3454], ["Hf", 0.0598, 0.1689, 0.4125], ["O", 0.5454, 0.1278, 0.4284], ["Hf", 0.9387, 0.8939, 0.4843], ["Al", 0.2075, 0.0032, 0.2471], ["O", 0.3278, 0.4225, 0.3745], ["O", 0.5659, 0.6751, 0.5573], ["O", 0.8971, 0.069, 0.2625], ["O", 0.3197, 0.4626, 0.7283], ["Hf", 0.7448, 0.0604, 0.3117], ["Hf", 0.7736, 0.6128, 0.3902], ["O", 0.8976, 0.8465, 0.7965], ["O", 0.0969, 0.8842, 0.6191], ["O", 0.0326, 0.9411, 0.2351], ["O", 0.9512, 0.6654, 0.746], ["Hf", 0.4207, 0.4048, 0.6734], ["O", 0.3481, 0.1047, 0.5906], ["Hf", 0.5617, 0.1902, 0.6297], ["O", 0.503, 0.7048, 0.7841], ["O", 0.9062, 0.1751, 0.375], ["Hf", 0.6264, 0.8022, 0.3971], ["O", 0.8249, 0.663, 0.6553], ["Hf", 0.6018, 0.2398, 0.358], ["O", 0.2474, 0.6884, 0.7114], ["Hf", 0.7515, 0.084, 0.5092], ["O", 0.7462, 0.3745, 0.6162], ["O", 0.0949, 0.7053, 0.3079], ["O", 0.337, 0.5862, 0.6289], ["O", 0.9164, 0.0599, 0.4791], ["O", 0.3039, 0.4491, 0.2744], ["O", 0.0802, 0.4306, 0.7818], ["O", 0.8876, 0.1772, 0.5777], ["O", 0.6114, 0.1407, 0.5517], ["Al", 0.9315, 0.9906, 0.7555], ["Hf", 0.2261, 0.056, 0.6655], ["Al", 0.0508, 0.661, 0.4727], ["O", 0.447, 0.2572, 0.4996], ["O", 0.837, 0.2522, 0.4719], ["O", 0.1831, 0.3359, 0.5384], ["Al", 0.5011, 0.139, 0.4979], ["O", 0.7524, 0.6159, 0.5524], ["Hf", 0.1748, 0.6088, 0.6147], ["O", 0.5032, 0.1199, 0.3009], ["O", 0.7832, 0.9136, 0.346], ["O", 0.6888, 0.135, 0.6667], ["O", 0.7315, 0.9135, 0.643], ["Al", 0.6714, 0.9771, 0.6966], ["O", 0.5648, 0.3553, 0.6837], ["H", 0.0925, 0.618, 0.3167], ["H", 0.1587, 0.7549, 0.2773], ["H", 0.9241, 0.0879, 0.2244], ["H", 0.2983, 0.474, 0.2369], ["H", 0.6473, 0.6267, 0.9156], ["H", 0.724, 0.9493, 0.8759], ["H", 0.9315, 0.7857, 0.786], ["H", 0.6441, 0.5295, 0.8679]]}, "structure_after_r2scan": {"lattice_angstrom": [[11.424, 0.0, 0.0], [-5.712, 9.894, 0.0], [0.0, 0.0, 24.198]], "sites_fractional": [["W", 0.2211, 0.6754, 0.0633], ["Se", 0.8871, 0.341, 0.9944], ["Se", 0.8872, 0.3409, 0.1328], ["W", 0.3883, 0.0073, 0.0631], ["Se", 0.054, 0.6738, 0.9941], ["Se", 0.0542, 0.6754, 0.1326], ["W", 0.2209, 0.176, 0.0625], ["Se", 0.8864, 0.8402, 0.9928], ["Se", 0.8848, 0.8392, 0.1314], ["W", 0.3867, 0.507, 0.063], ["Se", 0.0539, 0.175, 0.9936], ["Se", 0.0538, 0.1735, 0.1318], ["W", 0.5541, 0.842, 0.0628], ["Se", 0.2196, 0.5076, 0.9944], ["Se", 0.2204, 0.5078, 0.1322], ["W", 0.5531, 0.3401, 0.0632], ["Se", 0.2204, 0.0074, 0.9941], ["Se", 0.2198, 0.0078, 0.1299], ["W", 0.7204, 0.6741, 0.0623], ["Se", 0.388, 0.3416, 0.9936], ["Se", 0.3872, 0.3416, 0.132], ["W", 0.8874, 0.0068, 0.0622], ["Se", 0.5523, 0.6743, 0.9947], ["Se", 0.5541, 0.6748, 0.1318], ["W", 0.7206, 0.1751, 0.0635], ["Se", 0.3871, 0.8411, 0.9937], ["Se", 0.3888, 0.8413, 0.1322], ["W", 0.8881, 0.5077, 0.0635], ["Se", 0.5541, 0.1742, 0.9942], ["Se", 0.5533, 0.1739, 0.1329], ["W", 0.0515, 0.8395, 0.0626], ["Se", 0.7209, 0.5061, 0.9943], ["Se", 0.7203, 0.5079, 0.132], ["W", 0.053, 0.3404, 0.0633], ["Se", 0.7209, 0.0096, 0.9941], ["Se", 0.7215, 0.0076, 0.1317], ["O", 0.0411, 0.1457, 0.7801], ["O", 0.7467, 0.9388, 0.7521], ["O", 0.843, 0.4038, 0.7166], ["O", 0.3782, 0.9668, 0.5025], ["O", 0.1919, 0.7835, 0.4458], ["Hf", 0.9364, 0.0473, 0.6218], ["Hf", 0.425, 0.9135, 0.2862], ["Al", 0.6269, 0.6102, 0.4998], ["O", 0.9102, 0.7667, 0.3414], ["Hf", 0.7446, 0.5177, 0.7177], ["O", 0.6076, 0.9244, 0.4663], ["Hf", 0.6761, 0.753, 0.8081], ["O", 0.4025, 0.7083, 0.4079], ["O", 0.6071, 0.9814, 0.2523], ["O", 0.1287, 0.9911, 0.5145], ["Hf", 0.8755, 0.3027, 0.6459], ["O", 0.9764, 0.4928, 0.4618], ["O", 0.255, 0.229, 0.6989], ["Hf", 0.3503, 0.522, 0.5517], ["O", 0.5547, 0.6182, 0.6727], ["O", 0.8618, 0.8906, 0.5656], ["O", 0.7791, 0.4472, 0.3741], ["O", 0.6364, 0.4932, 0.4527], ["Hf", 0.9178, 0.3613, 0.3888], ["O", 0.9428, 0.1802, 0.6833], ["O", 0.6259, 0.6064, 0.8754], ["O", 0.1816, 0.8858, 0.7121], ["O", 0.2049, 0.5706, 0.5343], ["Hf", 0.1104, 0.8408, 0.3755], ["O", 0.7314, 0.762, 0.4582], ["O", 0.4091, 0.0574, 0.6806], ["O", 0.0857, 0.4979, 0.3483], ["O", 0.017, 0.6336, 0.6521], ["O", 0.4869, 0.8711, 0.6979], ["Hf", 0.2127, 0.8927, 0.5535], ["Hf", 0.0404, 0.5483, 0.7351], ["O", 0.116, 0.1698, 0.3316], ["O", 0.0816, 0.3526, 0.4365], ["O", 0.4444, 0.5264, 0.4806], ["Hf", 0.2544, 0.2005, 0.5374], ["Hf", 0.4132, 0.8928, 0.4271], ["Al", 0.012, 0.7846, 0.6829], ["O", 0.2728, 0.8959, 0.2399], ["Hf", 0.4131, 0.6636, 0.7116], ["O", 0.9816, 0.9491, 0.6915], ["O", 0.048, 0.6945, 0.5445], ["O", 0.2985, 0.1801, 0.2442], ["O", 0.9692, 0.4465, 0.581], ["O", 0.7626, 0.245, 0.3294], ["Hf", 0.8693, 0.5634, 0.5895], ["O", 0.4648, 0.3146, 0.3562], ["O", 0.9395, 0.7201, 0.4447], ["O", 0.0724, 0.4369, 0.6727], ["O", 0.5658, 0.9405, 0.3612], ["O", 0.6733, 0.5792, 0.7736], ["O", 0.3581, 0.7118, 0.2938], ["O", 0.2367, 0.2289, 0.4548], ["Hf", 0.1127, 0.3064, 0.7356], ["O", 0.6067, 0.6315, 0.3668], ["Al", 0.3276, 0.8719, 0.6873], ["Hf", 0.4281, 0.3782, 0.4306], ["O", 0.6948, 0.854, 0.8762], ["O", 0.128, 0.1305, 0.6061], ["O", 0.1638, 0.9823, 0.3215], ["O", 0.3149, 0.898, 0.3617], ["Hf", 0.3037, 0.2876, 0.3054], ["Hf", 0.0284, 0.3736, 0.5111], ["O", 0.3876, 0.3793, 0.5919], ["O", 0.0292, 0.9733, 0.4095], ["Hf", 0.7, 0.735, 0.6128], ["O", 0.2857, 0.8149, 0.614], ["Hf", 0.9682, 0.9588, 0.3078], ["Hf", 0.2852, 0.5673, 0.3472], ["Hf", 0.0595, 0.1735, 0.4105], ["O", 0.5391, 0.1273, 0.428], ["Hf", 0.9321, 0.8963, 0.4831], ["Al", 0.205, 0.0018, 0.2473], ["O", 0.3126, 0.4143, 0.3765], ["O", 0.5596, 0.675, 0.5567], ["O", 0.893, 0.0706, 0.2629], ["O", 0.3134, 0.4617, 0.7275], ["Hf", 0.7395, 0.0587, 0.312], ["Hf", 0.7671, 0.6128, 0.3898], ["O", 0.891, 0.8461, 0.7969], ["O", 0.0909, 0.8834, 0.6183], ["O", 0.0304, 0.9417, 0.2355], ["O", 0.9438, 0.6636, 0.7454], ["Hf", 0.4148, 0.4039, 0.6727], ["O", 0.3412, 0.1027, 0.5902], ["Hf", 0.5553, 0.1892, 0.6294], ["O", 0.4968, 0.7045, 0.7832], ["O", 0.9048, 0.1773, 0.3733], ["Hf", 0.6191, 0.8009, 0.3969], ["O", 0.8173, 0.662, 0.6544], ["Hf", 0.594, 0.2385, 0.3577], ["O", 0.2404, 0.6861, 0.7101], ["Hf", 0.7464, 0.0829, 0.5087], ["O", 0.7389, 0.374, 0.6162], ["O", 0.0873, 0.7045, 0.3086], ["O", 0.3299, 0.5851, 0.6281], ["O", 0.9128, 0.0631, 0.4781], ["O", 0.3, 0.4527, 0.2754], ["O", 0.0726, 0.4276, 0.781], ["O", 0.8834, 0.1775, 0.5768], ["O", 0.6079, 0.1423, 0.5517], ["Al", 0.9244, 0.9888, 0.7553], ["Hf", 0.2203, 0.0534, 0.6644], ["Al", 0.0419, 0.6592, 0.4731], ["O", 0.4422, 0.257, 0.5], ["O", 0.8283, 0.2494, 0.4706], ["O", 0.1766, 0.3348, 0.5388], ["Al", 0.4988, 0.1411, 0.4976], ["O", 0.7459, 0.616, 0.5521], ["Hf", 0.1676, 0.6079, 0.614], ["O", 0.4924, 0.1154, 0.3026], ["O", 0.7773, 0.9126, 0.3468], ["O", 0.682, 0.1335, 0.6666], ["O", 0.7243, 0.9129, 0.6424], ["Al", 0.6643, 0.9759, 0.6961], ["O", 0.5582, 0.354, 0.683], ["H", 0.0832, 0.6164, 0.3169], ["H", 0.1502, 0.7534, 0.2775], ["H", 0.9063, 0.0752, 0.2236], ["H", 0.3035, 0.4886, 0.239], ["H", 0.6032, 0.6253, 0.912], ["H", 0.6907, 0.9348, 0.8818], ["H", 0.9248, 0.7851, 0.7872], ["H", 0.5997, 0.5126, 0.872]]}, "definitions": "The barrier for holes is the channel's valence edge less the insulator's, and that for electrons is the insulator's conduction edge less the channel's. By our own rule, the glass's valence edge passes over one filled level for every 20 anions, which in oxides usually puts it 0.2 to 0.7 eV under the highest, and with nitrogen can put it further. Its conduction edge passes over up to as many empty levels that are spread over fewer than ten atoms.", "run_times": ["r²SCAN and HSE06 on the channel in our DFT code, 2 runs (3 to 12 atoms): 24 to 45 s each on 16 vCPUs (AMD EPYC, Intel Xeon).", "melt, quench and vibrations of the glass with PET-MAD, 6 runs (116 atoms): 1,861 to 2,797 s each on 4 vCPUs (AMD EPYC).", "r²SCAN relaxation of the glass in our DFT code, 6 runs (116 atoms): 190 to 754 s each on 16 vCPUs (AMD EPYC, Intel Xeon).", "levels of the glass in our DFT code, once with HSE06 and twice with dielectric-dependent PBE0, 6 runs (116 atoms): 586 to 992 s each on 16 vCPUs (AMD EPYC, Intel Xeon).", "melt and quench of the film with PET-MAD, 16 runs (128 atoms): 2,129 to 2,770 s each on 4 vCPUs (AMD EPYC).", "relaxation of the sheet on the film with PET-MAD and D3, 16 runs (164 atoms): 267 to 908 s each on 4 vCPUs (AMD EPYC, Intel Xeon).", "r²SCAN+rVV10 relaxation of the stack in our DFT code, 16 runs (164 atoms): 98 to 241 s each on 16 vCPUs (AMD EPYC, Intel Xeon)."]}